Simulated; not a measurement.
{"formula": "PrAuAl", "space_group": "Pnma", "property": "plasma frequency and Fermi velocity", "method": {"name": "r²SCAN", "program": "Our DFT code and BoltzTraP2 26.3.1", "known_error": "In our tests on 28 metals, its plasma frequencies missed the measured ones by 13% in the median and were mostly too high, most of all in the magnets Fe and FeSn, at 1.7 and 2.6 times the measured."}, "notes": ["BoltzTraP2 interpolated the bands from 899 irreducible k-points. The sums over the Fermi surface are at 300 K, without spin–orbit coupling. The plasma frequency is Drude's, unscreened. All electrons are taken to have one mean free path λ, which isn't calculated. Correlations that make electrons heavier are left out.", "The remaining notes are on the crystal's structure and ground state.", "Pr is calculated as trivalent, with its 4f electrons held in the core, so their moment and levels are left out. Its PAW file is pslibrary's, regenerated with an added f projector that was set by agreement with VASP.", "The ground state's values with spin–orbit coupling are our DFT code's without it, plus the changes that VASP finds in r²SCAN, since our DFT code can't add it with our PAW files that hold 4f electrons in the core."], "caution": "The crystal's structure or ground state is in some doubt; see the notes after the results.", "structure": {"cell": {"a": 7.578, "b": 4.594, "c": 7.784}, "sites": [["Pr", "4c", 0.0106, 0.25, 0.1938], ["Au", "4c", 0.3012, 0.25, 0.9087], ["Al", "4c", 0.1728, 0.25, 0.5818]], "relaxed_in": "r²SCAN", "starting_structure": "a calculated one from the Materials Project"}, "values": {"plasma_frequency_eV": 3.07, "rms_fermi_velocity_1e5_m_per_s": 3.24, "resistivity_times_mean_free_path_1e-16_ohm_m2": 18.3, "lowest_plasma_frequency_eV": 2.62, "highest_plasma_frequency_eV": 3.55, "resistivity_times_mean_free_path_along_best_axis_1e-16_ohm_m2": 13.6, "resistivity_times_mean_free_path_along_worst_axis_1e-16_ohm_m2": 24.7}, "ground_state": {"method": "r²SCAN", "program": "our DFT code", "energy_above_hull_meV_per_atom": 0, "magnetic_order_without_4f_moments": "none"}, "notes_on_the_results": {"notes": ["The plasma frequency is 3.55 eV along b, 2.97 along a and 2.62 along c, with a root mean square of 3.07. On their own k-mesh, these sums have 0.78 states per eV and atom at the Fermi level.", "The resistivity times λ is 13.6 × 10⁻¹⁶ Ω m² along b, 19.9 along a and 24.7 along c, with a harmonic mean of 18.3.", "The remaining notes are on the crystal's structure and ground state.", "Learned potentials relaxed some other structures of this formula and put them higher, and DFT didn't calculate them, so one may still be lower."]}, "run_times": {"this_property": ["Our DFT code, r²SCAN single point with band energies, 7 runs (12 atoms, 160 k-points): from 11 s (bands at 60 k-points) to 33 s (bands at 899 k-points) on 16 vCPUs (AMD EPYC), summing to 2.2 min.", "BoltzTraP2, band interpolation and Boltzmann transport, 4 runs (12 atoms, 6 bands): from 3 s (141 irreducible k-points) to 7 s (899 irreducible k-points) on 4 vCPUs (AMD EPYC), summing to 18 s.", "Together these used 37 vCPU-minutes."]}}